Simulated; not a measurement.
{"formula": "BaCuSeF", "space_group": "P4/nmm", "property": "point defect", "of": {"defect": "F vacancy"}, "method": {"name": "HSE06 supercell at one k-point, with the atoms held where r²SCAN left them after a search in PBEsol, and corrected for its size", "program": "VASP 6.6.1, with our DFT code for the band gap and the permittivities, and pydefect 0.10.1 for the correction", "known_error": "Seven anion vacancies' levels were 0.5 eV from measured ones on average."}, "notes": ["Charges from +1 to −1 were calculated, in a supercell of 64 atoms whose images lie 11.9 Å apart. There, at one mean-value k-point, away from Γ, VASP relaxed five defect structures with PBEsol, and then, with r²SCAN, the best at each charge that the defect held. A relaxation stops, often at its first step in the second functional, once it is predicted to gain under 4 meV more in the first or 8 meV in the second, and that gain is counted. One that runs out of steps may have up to 50 meV left. The size correction (after Kumagai and Oba) uses a static permittivity of 12.3 to 13.3 by axis.", "The remaining notes are on the crystal's structure and ground state.", "r²SCAN puts Cu's and Ag's filled d levels too high, so such a compound's gap is typically 0.6 to 1.1 eV too narrow, and can close."], "caution": "Some of these results are doubtful; see the notes after them.", "structure": {"origin_choice": 2, "cell": {"a": 4.221, "c": 9.17}, "sites": [["Ba", "2c", 0.25, 0.25, 0.3288], ["Cu", "2a", 0.75, 0.25, 0], ["Se", "2c", 0.25, 0.25, 0.8483], ["F", "2b", 0.75, 0.25, 0.5]], "relaxed_in": "r²SCAN", "starting_structure": "a calculated one from the Materials Project"}, "values": {"host_band_gap_eV": 2.55, "stable_charges": [1, 0], "transition_levels": [{"charges": "+1/0", "above_valence_band_eV": 1.72, "below_conduction_band_eV": 0.83}]}, "ground_state": {"method": "r²SCAN", "program": "our DFT code", "energy_above_hull_meV_per_atom": 0, "magnetic_order": "none"}, "notes_on_the_results": {"notes": ["VASP then ran HSE06 on two of the defect's structures and on the perfect cell, with the atoms held. Those are the states that were stable in r²SCAN or might become so, and the hybrid hasn't tested any other charge. The valence-band top is the perfect cell's highest level, moved by r²SCAN's step from its k-point to the true top, and the gap of 2.5 eV is HSE06's by our DFT code.", "As the Fermi level rises through the gap, the defect's charge goes from +1 to 0. (+1/0) lies 1.72 eV above the valence-band top and 0.83 eV below the conduction-band bottom. No negative state was found to be stable in the gap.", "Counting from the valence-band top, the study from r²SCAN's energies, in the same gap, has (+1/0) at 1.67 eV.", "At a charge of +1, its 4 nearest Ba (at first 2.63 Å away) move about 0.15 Å outwards, and its 4 nearest F (at first 2.99 Å away) move about 0.15 Å inwards. At a charge of 0, with one unpaired electron and 81% of the atoms' spin on four Ba, its 4 nearest Ba (at first 2.63 Å away) move about 0.05 Å outwards, and its 4 nearest F (at first 2.99 Å away) move by under 0.05 Å on average.", "HSE06 often makes so wide a gap too narrow, by a few tenths of an eV or, in the widest, by over 2 eV, so levels may lie further from one edge or both than is given, and one just inside the true gap may be missed."]}, "run_times": {"this_property": ["Our DFT code, r²SCAN single point (8 atoms, 64 k-points): 8 s on 4 vCPUs (AMD EPYC).", "Our DFT code, HSE06 single point (8 atoms, 64 k-points): 27 s on 16 vCPUs (AMD EPYC).", "Our DFT code, r²SCAN single point with band energies (8 atoms, 128 k-points, bands at 4 k-points): 11 s on 4 vCPUs (AMD EPYC).", "Our DFT code, r²SCAN DFPT Γ-point phonons, permittivity and Born charges with their ground state (8 atoms, 100 k-points, further k-points of its own for the field's response): 45 s on 16 vCPUs (AMD EPYC).", "pydefect, finite-size charge corrections, 5 runs: 2 to 3 s each on 4 vCPUs (Intel Xeon), summing to 11 s.", "Its runs, timed or not, include those on the perfect crystal, and the semilocal search for the defect's structures."]}}